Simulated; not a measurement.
{"series": "MoO2Cl2*, on the clean faces of conductors", "what_changes": "the face", "about": "These values are gathered from the members' own records, and the series may have further members that aren't given here. A pair of members is compared in the methods that have both. The methods disagree on it if two put it in opposite orders, each by more than any stated margin, and it's otherwise too close to tell if one is within that margin. Signs are counted likewise. A percentage is null where the mean size is within the margin. Agreement between methods doesn't show that they're right.", "quantities": [{"quantity": "the energy of MoO2Cl2(g) → MoO2Cl2*, in eV", "methods_and_checks": ["Plane-wave PAW DFT. rev-vdW-DF2 made the structures and vibrations, from starts that learned potentials proposed, and r²SCAN+rVV10, optB88-vdW and RPBE are single points on those structures. optB88-vdW is close kin to rev-vdW-DF2, so their agreement shows little, and RPBE has no dispersion, so it binds large fragments too weakly. A star marks what is adsorbed. Each fragment is alone in its cell on a clean face, where a film that grows is crowded and rough. Energies are electronic, with no zero-point energy unless they say so. Against 9 binding energies of H, O and small molecules on Ru, Rh and Ir, derived from measurements, the mean absolute error was 0.33 eV (29% of the mean size) in rev-vdW-DF2, 0.49 (43%) in r²SCAN+rVV10, 0.33 (29%) in optB88-vdW and 0.29 (25%) in RPBE. In rev-vdW-DF2, all of them were too strong. RPBE's error is mostly that of NH₃ and two alkanes, which it binds too weakly or not at all. In rev-vdW-DF2, 7 differences between them of over 0.2 eV (0.61 on average) were 25% off, and 100% had the right sign. So rev-vdW-DF2 missed our pass mark (0.2 eV and 25%, with differences under 50% off and 85% right in sign). Trends between faces are barely tested. No measured case had a halogen, a precursor or a large ligand, or was on Mo or a compound. In all 26 whole reactions that were checked against tabulated enthalpies (of metal halides, carbonyls and RuO₄), all four methods put the way from the gaseous precursor to the film too far uphill, by a mean 1.6 to 1.9 eV a molecule (47% to 57% of the mean size). Their spread doesn't show this error, and how it's shared among the steps is unknown."], "members": [{"member": "Mo(110)", "rev-vdW-DF2": -4.99, "r²SCAN+rVV10": -5.57, "optB88-vdW": -4.94, "RPBE": -2.88}, {"member": "Mo(111)", "note": "In DFT 2 of its 6 starts didn't stay whole, and the lowest of those became MoO2Cl* + Cl*, so this minimum may be a high and short-lived one, whose energy is no guide to how strongly the face binds it.", "rev-vdW-DF2": -6.17, "r²SCAN+rVV10": -6.83, "optB88-vdW": -6.05, "RPBE": -4.25}, {"member": "Mo(321)", "note": "In DFT 2 of its 5 starts didn't stay whole, and the lowest of those became MoO2Cl* + Cl*, so this minimum may be a high and short-lived one, whose energy is no guide to how strongly the face binds it.", "rev-vdW-DF2": -6.17, "r²SCAN+rVV10": -6.82, "optB88-vdW": -6.09, "RPBE": -4.15}, {"member": "Mo₃Si(110)", "rev-vdW-DF2": -2.97, "r²SCAN+rVV10": -3.19, "optB88-vdW": -2.95, "RPBE": -0.97}, {"member": "Mo₅Si₃(110)", "rev-vdW-DF2": -2.66, "r²SCAN+rVV10": -3.02, "optB88-vdW": -2.56, "RPBE": -0.7}, {"member": "hexagonal MoSi₂(10-11)", "rev-vdW-DF2": -3.31, "r²SCAN+rVV10": -3.8, "optB88-vdW": -3.32, "RPBE": -1.58}, {"member": "tetragonal MoSi₂(110)", "rev-vdW-DF2": -3.7, "r²SCAN+rVV10": -3.93, "optB88-vdW": -3.74, "RPBE": -1.93}, {"member": "tetragonal MoSi₂(112)", "note": "In DFT 1 of its 5 starts didn't stay whole, and the lowest of those became MoOCl2* + O*, so this minimum may be a high and short-lived one, whose energy is no guide to how strongly the face binds it.", "rev-vdW-DF2": -2.96, "r²SCAN+rVV10": -3.25, "optB88-vdW": -3.02, "RPBE": -1.4}, {"member": "β-Mo₂N(001)", "rev-vdW-DF2": -5.44, "r²SCAN+rVV10": -6.04, "optB88-vdW": -5.46, "RPBE": -3.59}], "agreement": {"margin": 0.05, "all methods but RPBE": {"on_each_member's_sign": {"agree": 9, "disagree": 0}, "on_each_pair's_order": {"agree": 34, "disagree": 0, "too_close_to_tell": 2}}, "all methods": {"on_each_member's_sign": {"agree": 9, "disagree": 0}, "on_each_pair's_order": {"agree": 34, "disagree": 0, "too_close_to_tell": 2}}, "r²SCAN+rVV10 against rev-vdW-DF2": {"on_each_member's_sign": {"agree": 9, "disagree": 0}, "on_each_pair's_order": {"agree": 34, "disagree": 0, "too_close_to_tell": 2}, "mean_difference": -0.453, "mean_absolute_difference_as_percent_of_the_mean_size": 10.6, "mean_absolute_difference_in_changes_between_members_as_percent_of_their_mean_size": 12.7}, "optB88-vdW against rev-vdW-DF2": {"on_each_member's_sign": {"agree": 9, "disagree": 0}, "on_each_pair's_order": {"agree": 34, "disagree": 0, "too_close_to_tell": 2}, "mean_difference": 0.0267, "mean_absolute_difference_as_percent_of_the_mean_size": 1.3, "mean_absolute_difference_in_changes_between_members_as_percent_of_their_mean_size": 4.6}, "RPBE against rev-vdW-DF2": {"on_each_member's_sign": {"agree": 9, "disagree": 0}, "on_each_pair's_order": {"agree": 34, "disagree": 0, "too_close_to_tell": 2}, "mean_difference": 1.88, "mean_absolute_difference_as_percent_of_the_mean_size": 44.1, "mean_absolute_difference_in_changes_between_members_as_percent_of_their_mean_size": 12.0}}}]}